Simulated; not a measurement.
{"series": "Responses to fields and strains: AlN with 3 X on cation sites and 1 cation vacancy, in a cell of 48 formula units, as a film at +3% strain", "what_changes": "the element X", "about": "These values are gathered from the members' own records, and the series may have further members that aren't given here. A pair of members is compared in the methods that have both. The methods disagree on it if two put it in opposite orders, each by more than any stated margin, and it's otherwise too close to tell if one is within that margin. Signs are counted likewise. A percentage is null where the mean size is within the margin. Agreement between methods doesn't show that they're right.", "quantities": [{"quantity": "the wurtzite phase's static permittivity along c", "methods_and_checks": ["DFT, for one domain at 0 K, from structures that the learned potential PET-MAD proposed. Each functional has its own relaxations. Against measurements, the static permittivity of stress-free cells in r²SCAN+rVV10 had errors of −35 to +15% (9 values) in AlN and its alloys."], "members": [{"member": "Hf", "r²SCAN+rVV10": 11.03, "r²SCAN": 10.96, "PBEsol": 12.05, "LDA": 11.8}, {"member": "Zr", "r²SCAN+rVV10": 12.55, "r²SCAN": 12.5, "PBEsol": 13.65, "LDA": 13.37}, {"member": "Si", "r²SCAN+rVV10": 10.0, "r²SCAN": 9.98, "PBEsol": 10.84, "LDA": 10.57}], "agreement": {"margin": 0.05, "all methods": {"on_each_member's_sign": {"agree": 3, "disagree": 0}, "on_each_pair's_order": {"agree": 3, "disagree": 0}}, "r²SCAN against r²SCAN+rVV10": {"on_each_member's_sign": {"agree": 3, "disagree": 0}, "on_each_pair's_order": {"agree": 3, "disagree": 0}, "mean_difference": -0.0467, "mean_absolute_difference_as_percent_of_the_mean_size": 0.4, "mean_absolute_difference_in_changes_between_members_as_percent_of_their_mean_size": 2.0}, "PBEsol against r²SCAN+rVV10": {"on_each_member's_sign": {"agree": 3, "disagree": 0}, "on_each_pair's_order": {"agree": 3, "disagree": 0}, "mean_difference": 0.987, "mean_absolute_difference_as_percent_of_the_mean_size": 8.8, "mean_absolute_difference_in_changes_between_members_as_percent_of_their_mean_size": 10.2}, "LDA against r²SCAN+rVV10": {"on_each_member's_sign": {"agree": 3, "disagree": 0}, "on_each_pair's_order": {"agree": 3, "disagree": 0}, "mean_difference": 0.72, "mean_absolute_difference_as_percent_of_the_mean_size": 6.4, "mean_absolute_difference_in_changes_between_members_as_percent_of_their_mean_size": 9.8}}}, {"quantity": "the wurtzite phase's e33, in C/m²", "methods_and_checks": ["DFT, for one domain at 0 K, from structures that the learned potential PET-MAD proposed. Each functional has its own relaxations. Against measurements, the constants e of stress-free cells in r²SCAN+rVV10 had errors of −13 to +24% (14 values) in AlN and its alloys."], "members": [{"member": "Hf", "r²SCAN+rVV10": 2.56, "r²SCAN": 2.45, "PBEsol": 2.76, "LDA": 2.86}, {"member": "Zr", "r²SCAN+rVV10": 2.76, "r²SCAN": 2.68, "PBEsol": 2.94, "LDA": 3.03}, {"member": "Si", "r²SCAN+rVV10": 2.14, "r²SCAN": 2.08, "PBEsol": 2.28, "LDA": 2.35}], "agreement": {"margin": 0.015, "all methods": {"on_each_member's_sign": {"agree": 3, "disagree": 0}, "on_each_pair's_order": {"agree": 3, "disagree": 0}}, "r²SCAN against r²SCAN+rVV10": {"on_each_member's_sign": {"agree": 3, "disagree": 0}, "on_each_pair's_order": {"agree": 3, "disagree": 0}, "mean_difference": -0.0833, "mean_absolute_difference_as_percent_of_the_mean_size": 3.4, "mean_absolute_difference_in_changes_between_members_as_percent_of_their_mean_size": 8.1}, "PBEsol against r²SCAN+rVV10": {"on_each_member's_sign": {"agree": 3, "disagree": 0}, "on_each_pair's_order": {"agree": 3, "disagree": 0}, "mean_difference": 0.173, "mean_absolute_difference_as_percent_of_the_mean_size": 7.0, "mean_absolute_difference_in_changes_between_members_as_percent_of_their_mean_size": 9.7}, "LDA against r²SCAN+rVV10": {"on_each_member's_sign": {"agree": 3, "disagree": 0}, "on_each_pair's_order": {"agree": 3, "disagree": 0}, "mean_difference": 0.26, "mean_absolute_difference_as_percent_of_the_mean_size": 10.5, "mean_absolute_difference_in_changes_between_members_as_percent_of_their_mean_size": 14.5}}}, {"quantity": "the wurtzite phase's d33 with its plane clamped, in pm/V", "methods_and_checks": ["DFT, for one domain at 0 K, from structures that the learned potential PET-MAD proposed. Each functional has its own relaxations. Against measurements, the constants d of stress-free cells in r²SCAN+rVV10 had errors of −22 to +28% (9 values) in AlN and its alloys."], "members": [{"member": "Hf", "r²SCAN+rVV10": 11.0, "r²SCAN": 10.35, "PBEsol": 13.67, "LDA": 13.77}, {"member": "Zr", "r²SCAN+rVV10": 11.78, "r²SCAN": 11.32, "PBEsol": 14.35, "LDA": 14.27}, {"member": "Si", "r²SCAN+rVV10": 7.52, "r²SCAN": 7.23, "PBEsol": 8.93, "LDA": 8.86}], "agreement": {"margin": 0.05, "all methods": {"on_each_member's_sign": {"agree": 3, "disagree": 0}, "on_each_pair's_order": {"agree": 3, "disagree": 0}}, "r²SCAN against r²SCAN+rVV10": {"on_each_member's_sign": {"agree": 3, "disagree": 0}, "on_each_pair's_order": {"agree": 3, "disagree": 0}, "mean_difference": -0.467, "mean_absolute_difference_as_percent_of_the_mean_size": 4.6, "mean_absolute_difference_in_changes_between_members_as_percent_of_their_mean_size": 8.5}, "PBEsol against r²SCAN+rVV10": {"on_each_member's_sign": {"agree": 3, "disagree": 0}, "on_each_pair's_order": {"agree": 3, "disagree": 0}, "mean_difference": 2.22, "mean_absolute_difference_as_percent_of_the_mean_size": 21.9, "mean_absolute_difference_in_changes_between_members_as_percent_of_their_mean_size": 29.6}, "LDA against r²SCAN+rVV10": {"on_each_member's_sign": {"agree": 3, "disagree": 0}, "on_each_pair's_order": {"agree": 3, "disagree": 0}, "mean_difference": 2.2, "mean_absolute_difference_as_percent_of_the_mean_size": 21.8, "mean_absolute_difference_in_changes_between_members_as_percent_of_their_mean_size": 33.6}}}, {"quantity": "the wurtzite phase's thickness coupling kt², in %", "methods_and_checks": ["DFT, for one domain at 0 K, from structures that the learned potential PET-MAD proposed. Each functional has its own relaxations. Against measurements, the coupling of stress-free cells in r²SCAN+rVV10 had errors of −4 to +94% (7 values) in AlN and its alloys."], "members": [{"member": "Hf", "r²SCAN+rVV10": 22.3, "r²SCAN": 20.7, "PBEsol": 26.1, "LDA": 27.4}, {"member": "Zr", "r²SCAN+rVV10": 22.6, "r²SCAN": 21.6, "PBEsol": 25.9, "LDA": 26.8}, {"member": "Si", "r²SCAN+rVV10": 15.4, "r²SCAN": 14.5, "PBEsol": 17.5, "LDA": 18.2}], "agreement": {"margin": 0.15, "all methods": {"on_each_member's_sign": {"agree": 3, "disagree": 0}, "on_each_pair's_order": {"agree": 2, "disagree": 1}}, "r²SCAN against r²SCAN+rVV10": {"on_each_member's_sign": {"agree": 3, "disagree": 0}, "on_each_pair's_order": {"agree": 3, "disagree": 0}, "mean_difference": -1.17, "mean_absolute_difference_as_percent_of_the_mean_size": 5.8, "mean_absolute_difference_in_changes_between_members_as_percent_of_their_mean_size": 9.7}, "PBEsol against r²SCAN+rVV10": {"on_each_member's_sign": {"agree": 3, "disagree": 0}, "on_each_pair's_order": {"agree": 2, "disagree": 1}, "mean_difference": 3.07, "mean_absolute_difference_as_percent_of_the_mean_size": 15.3, "mean_absolute_difference_in_changes_between_members_as_percent_of_their_mean_size": 23.6}, "LDA against r²SCAN+rVV10": {"on_each_member's_sign": {"agree": 3, "disagree": 0}, "on_each_pair's_order": {"agree": 2, "disagree": 1}, "mean_difference": 4.03, "mean_absolute_difference_as_percent_of_the_mean_size": 20.1, "mean_absolute_difference_in_changes_between_members_as_percent_of_their_mean_size": 31.9}}}, {"quantity": "the wurtzite phase's C33, in GPa", "methods_and_checks": ["DFT, for one domain at 0 K, from structures that the learned potential PET-MAD proposed. Each functional has its own relaxations. Against measurements, the stiffness of stress-free cells in r²SCAN+rVV10 had errors of −16 to +14% (19 values) in AlN and its alloys."], "members": [{"member": "Hf", "r²SCAN+rVV10": 232.0, "r²SCAN": 237.0, "PBEsol": 202.0, "LDA": 208.0}, {"member": "Zr", "r²SCAN+rVV10": 234.0, "r²SCAN": 237.0, "PBEsol": 205.0, "LDA": 213.0}, {"member": "Si", "r²SCAN+rVV10": 285.0, "r²SCAN": 287.0, "PBEsol": 255.0, "LDA": 265.0}], "agreement": {"margin": 1.5, "all methods": {"on_each_member's_sign": {"agree": 3, "disagree": 0}, "on_each_pair's_order": {"agree": 2, "disagree": 0, "too_close_to_tell": 1}}, "r²SCAN against r²SCAN+rVV10": {"on_each_member's_sign": {"agree": 3, "disagree": 0}, "on_each_pair's_order": {"agree": 2, "disagree": 0, "too_close_to_tell": 1}, "mean_difference": 3.33, "mean_absolute_difference_as_percent_of_the_mean_size": 1.3, "mean_absolute_difference_in_changes_between_members_as_percent_of_their_mean_size": 5.7}, "PBEsol against r²SCAN+rVV10": {"on_each_member's_sign": {"agree": 3, "disagree": 0}, "on_each_pair's_order": {"agree": 3, "disagree": 0}, "mean_difference": -29.7, "mean_absolute_difference_as_percent_of_the_mean_size": 11.9, "mean_absolute_difference_in_changes_between_members_as_percent_of_their_mean_size": 1.9}, "LDA against r²SCAN+rVV10": {"on_each_member's_sign": {"agree": 3, "disagree": 0}, "on_each_pair's_order": {"agree": 3, "disagree": 0}, "mean_difference": -21.7, "mean_absolute_difference_as_percent_of_the_mean_size": 8.7, "mean_absolute_difference_in_changes_between_members_as_percent_of_their_mean_size": 7.5}}}]}